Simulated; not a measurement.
{"material": "amorphous SiO₂/largely crystalline HfO₂ with an oxide layer of 75% Cs and 25% Ga", "family": "dipole layers between amorphous silica and largely crystalline hafnia", "design": {"dopant": "Ga", "codopant": "Cs", "share": 75}, "added_cations_1e14_per_cm2": {"Cs": 5.44, "Ga": 1.81}, "method": "Learned potentials made this structure. NEP89 quenched the two films, and PET-MAD relaxed them, and then, with every mass set to 25 u, melted the middle of the stack at 5000 K, held it at 3200 K for 4.5 ps, cooled it to 1400 K in 9 ps and then to 100 K, and relaxed it. r²SCAN at 500 eV (PAW, Γ point, dipole correction) then relaxed it for up to 12 steps, towards 0.12 eV/Å. Atoms tagged 0 stayed where the potentials put them, and those tagged 2 moved as one body. The undoped stacks' and crystalline oxides' values were calculated beforehand in the DFT code, with the same PAW files. A threshold shift is the vacuum step of a blank, which is the same stack with a layer of HfO₂, less this stack's.", "check_against_measurements": "This method missed its check: for six elements, differences between mean shifts were 0.32 V off, where 0.25 was allowed and predicting no change gives 0.44. That supports a large change's direction, and not its size. The other quantities are unchecked. No measured shift was compared for Cs. No measured shift was compared for Ga.", "limits": "There is no silicon channel, gate metal or fixed charge, and the layer was put at the interface by hand. The potentials have no explicit long-range electrostatics. PET-MAD's energies favour large dipoles more than r²SCAN's do, so it probably exaggerates differences between layers. The slab's free faces can set its gap. The melt's height is fixed by an assumed volume for each oxide, which the added thickness mostly repeats.", "note": "This is one small glass. Its step scatters from glass to glass by 0.6 to 1.2 V, depending on the layer, so only the mean of many is a prediction. A state's shares are as the DFT code divides it among the atoms, and another division would give other shares.", "zero_of_the_shifts": "The blank only adds HfO₂ to HfO₂, which should shift nothing, yet its vacuum step lies 0.26 ± 0.05 V from that of the stack with no layer, for an unknown cause. So the zero of these shifts is unsure by about that much, and those from the blank were mostly more negative than the measured ones.", "threshold_shift_of_all_cells_V": {"mean": -1.679, "standard_error": 0.126, "cells": 123, "mean_from_the_stack_with_no_layer": -1.419}, "r2SCAN": {"vacuum_step_hafnia_less_silica_eV": -0.949, "slab_gap_eV": 3.698, "highest_filled_state_shares": {"O": 0.91, "Si": 0.05, "Hf": 0.0, "Ga": 0.0, "Cs": 0.04}, "lowest_empty_state_shares": {"O": 0.48, "Si": 0.01, "Hf": 0.21, "Ga": 0.22, "Cs": 0.09}, "threshold_shift_V": -0.571, "largest_force_left_eV_per_angstrom": 0.615, "dopants": {"Cs": {"effective_coordination_number": 5.38, "oxygen_bond_angstrom": 3.046, "share_of_its_oxygens_on_Si": 0.58, "share_of_its_oxygens_on_Hf": 0.38}, "Ga": {"effective_coordination_number": 4.1, "oxygen_bond_angstrom": 1.896, "share_of_its_oxygens_on_Si": 0.12, "share_of_its_oxygens_on_Hf": 0.75}}, "Si_O_Si_bridges": 46, "oxygens_on_one_Si": 4, "O_O_bonds": 0}, "structure_from_the_learned_potentials": {"cell_angstrom": [10.5, 10.5, 30.0], "elements": "O Si O Si O O O Si O O Si Si O O Si Si O Si O Si O O O O O O Si O O Si Si O Si O O O O O O O O O Si O Si Si Si Si O O O O O O O O Si Si O O O O Si Si O O Si O O O O Si O O Hf O Hf O O O O O O O Hf Hf O Hf O O O O O O O O O O O Hf O Hf O O O Hf Hf O Hf O Hf O O O O Hf O O O O O Hf Hf Hf O Hf O Hf O O O O O Hf Hf O Hf Hf Hf O Hf O Hf O Ga O Cs Cs Cs O O Ga O Cs O O Cs Cs", "tags": "10011010111001110001011000111001110010000001100101111000100010110011111012112111111111122212211122222221211122212221212122211111222121122221112211111111111111", "positions_angstrom": [[5.686, 1.174, 12.339], [8.084, 5.656, 6.565], [2.458, 1.23, 7.761], [0.875, 1.508, 11.912], [1.826, 7.22, 10.705], [4.621, 7.228, 5.47], [2.573, 3.234, 9.759], [8.967, 0.831, 7.149], [4.161, 6.304, 9.934], [7.457, 10.318, 10.458], [3.028, 3.532, 11.28], [7.81, 8.662, 6.766], [7.625, 8.585, 8.4], [6.164, 8.123, 10.496], [3.214, 6.538, 11.234], [6.66, 9.272, 9.487], [8.011, 5.58, 8.193], [2.859, 3.557, 5.732], [8.404, 7.239, 6.238], [7.226, 7.338, 11.465], [5.014, 1.647, 7.208], [8.235, 8.381, 12.189], [9.94, 2.3, 11.716], [6.356, 9.006, 6.134], [0.539, 3.223, 7.93], [4.599, 8.04, 7.933], [5.938, 2.378, 11.256], [9.369, 4.295, 10.191], [6.306, 6.725, 12.639], [5.016, 5.669, 5.884], [3.93, 6.607, 8.36], [5.694, 9.25, 13.4], [1.234, 7.392, 9.182], [2.816, 5.072, 11.795], [9.648, 1.973, 6.2], [4.716, 5.544, 7.462], [1.216, 0.876, 10.377], [10.43, 6.488, 8.917], [6.643, 5.344, 5.8], [5.637, 10.237, 8.723], [2.336, 6.854, 8.117], [2.965, 3.714, 7.343], [6.07, 1.26, 8.355], [7.354, 3.077, 11.544], [5.15, 7.675, 13.41], [10.417, 3.417, 6.411], [4.815, 8.59, 6.404], [8.447, 9.909, 11.672], [9.85, 0.458, 8.444], [9.878, 9.827, 10.941], [7.996, 0.227, 13.006], [2.085, 2.618, 12.204], [3.824, 7.493, 12.396], [3.967, 4.629, 5.137], [7.546, 1.38, 7.707], [0.984, 8.976, 9.009], [6.402, 0.234, 13.481], [3.644, 0.997, 6.619], [3.87, 9.921, 6.189], [9.304, 4.615, 6.18], [4.628, 3.322, 11.544], [1.226, 3.705, 5.428], [9.052, 5.69, 9.444], [8.95, 3.614, 11.66], [8.76, 9.914, 6.361], [3.258, 1.998, 5.372], [0.248, 10.308, 9.626], [4.895, 7.082, 14.836], [5.856, 2.123, 9.675], [8.186, 6.45, 10.578], [0.858, 0.546, 13.154], [2.073, 2.758, 8.296], [9.01, 4.503, 12.956], [3.22, 9.132, 23.041], [8.532, 3.803, 19.674], [8.434, 7.702, 21.102], [1.468, 8.018, 23.327], [1.462, 7.746, 21.207], [1.476, 0.016, 20.736], [1.024, 9.754, 17.24], [10.018, 10.386, 19.143], [6.881, 4.89, 19.027], [8.424, 5.236, 21.061], [3.29, 2.746, 19.185], [3.198, 1.268, 20.659], [3.177, 6.548, 20.746], [4.912, 10.485, 21.108], [10.218, 0.105, 24.43], [8.467, 4.202, 24.856], [4.966, 4.202, 24.863], [6.597, 7.713, 19.206], [8.47, 1.396, 24.804], [1.47, 9.456, 24.853], [4.962, 7.73, 21.209], [5.061, 2.528, 21.054], [3.18, 7.831, 19.159], [10.217, 9.132, 23.04], [8.467, 9.454, 24.855], [4.968, 6.645, 24.806], [3.219, 5.352, 24.432], [10.215, 1.355, 22.845], [3.22, 0.101, 24.432], [1.465, 6.646, 24.798], [10.165, 2.514, 19.197], [1.464, 1.398, 24.802], [10.218, 1.166, 20.739], [10.24, 6.447, 20.653], [8.725, 1.353, 16.671], [6.718, 0.103, 24.432], [3.22, 3.882, 23.041], [8.466, 2.767, 23.33], [8.44, 10.455, 21.0], [6.714, 3.883, 23.042], [3.22, 1.355, 22.85], [4.968, 9.453, 24.859], [1.314, 3.753, 19.1], [6.713, 6.606, 22.85], [3.372, 10.371, 19.06], [6.716, 9.134, 23.04], [1.47, 2.493, 21.155], [10.218, 6.604, 22.845], [8.467, 8.018, 23.329], [6.716, 5.351, 24.434], [1.417, 9.203, 19.192], [4.742, 5.27, 20.246], [8.363, 9.019, 19.448], [5.666, 2.69, 17.172], [4.921, 9.121, 19.655], [1.471, 4.204, 24.855], [3.219, 6.606, 22.848], [4.971, 1.396, 24.808], [8.545, 2.506, 21.264], [8.469, 6.643, 24.799], [5.277, 3.476, 19.169], [6.662, 6.31, 20.627], [10.219, 3.88, 23.04], [4.968, 8.015, 23.331], [1.47, 2.766, 23.328], [10.219, 5.352, 24.429], [10.048, 5.052, 19.111], [6.74, 1.039, 20.792], [6.578, 10.222, 19.178], [4.967, 2.765, 23.332], [6.716, 1.357, 22.848], [9.739, 10.38, 17.244], [6.258, 0.893, 14.953], [7.483, 6.71, 16.475], [3.124, 1.259, 16.295], [0.052, 3.082, 14.896], [10.283, 7.858, 19.245], [1.716, 4.07, 17.298], [6.939, 1.543, 16.578], [6.987, 2.38, 19.318], [0.659, 8.334, 13.371], [1.671, 5.306, 20.394], [8.501, 9.059, 17.418], [6.07, 4.191, 14.132], [2.572, 6.647, 16.442]]}, "structure_after_r2SCAN": {"cell_angstrom": [10.5, 10.5, 30.0], "elements": "O Si O Si O O O Si O O Si Si O O Si Si O Si O Si O O O O O O Si O O Si Si O Si O O O O O O O O O Si O Si Si Si Si O O O O O O O O Si Si O O O O Si Si O O Si O O O O Si O O Hf O Hf O O O O O O O Hf Hf O Hf O O O O O O O O O O O Hf O Hf O O O Hf Hf O Hf O Hf O O O O Hf O O O O O Hf Hf Hf O Hf O Hf O O O O O Hf Hf O Hf Hf Hf O Hf O Hf O Ga O Cs Cs Cs O O Ga O Cs O O Cs Cs", "tags": "10011010111001110001011000111001110010000001100101111000100010110011111012112111111111122212211122222221211122212221212122211111222121122221112211111111111111", "positions_angstrom": [[5.772, 1.231, 12.399], [8.084, 5.656, 6.565], [2.458, 1.23, 7.761], [0.873, 1.519, 11.896], [1.803, 7.184, 10.696], [4.621, 7.228, 5.47], [2.571, 3.23, 9.751], [8.967, 0.831, 7.149], [4.143, 6.27, 9.927], [7.454, 10.272, 10.45], [3.055, 3.499, 11.264], [7.81, 8.662, 6.766], [7.625, 8.585, 8.4], [6.142, 8.069, 10.436], [3.185, 6.494, 11.216], [6.643, 9.252, 9.478], [8.011, 5.58, 8.193], [2.859, 3.557, 5.732], [8.404, 7.239, 6.238], [7.194, 7.276, 11.408], [5.014, 1.647, 7.208], [8.22, 8.302, 12.141], [9.973, 2.359, 11.726], [6.356, 9.006, 6.134], [0.539, 3.223, 7.93], [4.599, 8.04, 7.933], [6.006, 2.4, 11.277], [9.4, 4.268, 10.131], [6.262, 6.642, 12.557], [5.016, 5.669, 5.884], [3.93, 6.607, 8.36], [5.686, 9.207, 13.074], [1.23, 7.39, 9.174], [2.81, 5.027, 11.793], [9.648, 1.973, 6.2], [4.716, 5.544, 7.462], [1.193, 0.888, 10.359], [10.43, 6.488, 8.917], [6.643, 5.344, 5.8], [5.637, 10.237, 8.723], [2.336, 6.854, 8.117], [2.965, 3.714, 7.343], [6.07, 1.26, 8.355], [7.394, 3.15, 11.574], [5.156, 7.668, 13.309], [10.417, 3.417, 6.411], [4.815, 8.59, 6.404], [8.457, 9.827, 11.634], [9.85, 0.458, 8.444], [9.889, 9.772, 10.913], [8.059, 0.159, 12.953], [2.143, 2.56, 12.192], [3.776, 7.435, 12.388], [3.967, 4.629, 5.137], [7.546, 1.38, 7.707], [0.984, 8.976, 9.009], [6.463, 0.119, 13.413], [3.644, 0.997, 6.619], [3.87, 9.921, 6.189], [9.304, 4.615, 6.18], [4.651, 3.307, 11.496], [1.226, 3.705, 5.428], [9.066, 5.674, 9.426], [8.988, 3.682, 11.639], [8.76, 9.914, 6.361], [3.258, 1.998, 5.372], [0.244, 10.3, 9.617], [4.981, 7.19, 14.784], [5.932, 2.106, 9.697], [8.171, 6.395, 10.546], [0.843, 0.541, 13.119], [2.073, 2.758, 8.296], [9.125, 4.661, 12.86], [3.708, 8.931, 22.141], [9.018, 3.636, 18.806], [8.933, 7.496, 20.184], [1.956, 7.817, 22.427], [1.94, 7.581, 20.311], [1.943, -0.171, 19.863], [1.443, 9.596, 16.355], [10.515, 10.169, 18.285], [7.366, 4.738, 18.204], [8.934, 5.044, 20.202], [3.736, 2.575, 18.47], [3.666, 1.036, 19.788], [3.664, 6.415, 19.856], [5.44, 10.265, 20.114], [10.706, -0.096, 23.529], [8.955, 4.001, 23.956], [5.454, 4.001, 23.963], [7.1, 7.617, 18.326], [8.958, 1.195, 23.904], [1.958, 9.255, 23.953], [5.447, 7.588, 20.279], [5.586, 2.32, 20.212], [3.659, 7.67, 18.248], [10.705, 8.931, 22.14], [8.955, 9.253, 23.955], [5.456, 6.444, 23.906], [3.707, 5.151, 23.532], [10.703, 1.154, 21.945], [3.708, -0.1, 23.532], [1.953, 6.445, 23.898], [10.651, 2.318, 18.332], [1.952, 1.197, 23.902], [10.676, 0.966, 19.85], [10.744, 6.246, 19.764], [8.944, 1.127, 16.165], [7.206, -0.098, 23.532], [3.708, 3.681, 22.141], [8.954, 2.566, 22.43], [8.833, 10.221, 20.016], [7.202, 3.682, 22.142], [3.708, 1.154, 21.95], [5.456, 9.252, 23.959], [1.816, 3.528, 18.324], [7.201, 6.405, 21.95], [3.795, 10.201, 18.153], [7.204, 8.933, 22.14], [1.916, 2.288, 20.286], [10.706, 6.403, 21.945], [8.955, 7.817, 22.429], [7.204, 5.15, 23.534], [1.908, 9.057, 18.291], [5.206, 5.148, 19.379], [8.902, 8.766, 18.498], [5.904, 2.567, 16.577], [5.385, 8.937, 18.631], [1.959, 4.003, 23.955], [3.707, 6.404, 21.948], [5.459, 1.195, 23.908], [9.008, 2.29, 20.369], [8.957, 6.442, 23.899], [5.7, 3.337, 18.381], [7.162, 6.166, 19.739], [10.707, 3.679, 22.14], [5.456, 7.814, 22.43], [1.958, 2.565, 22.428], [10.707, 5.151, 23.528], [10.542, 4.86, 18.216], [7.211, 0.855, 19.888], [6.967, 10.212, 17.967], [5.455, 2.564, 22.432], [7.204, 1.156, 21.948], [10.162, 10.255, 16.378], [6.315, 0.424, 14.958], [7.981, 6.501, 15.418], [3.339, 1.08, 15.303], [-0.029, 3.088, 14.817], [10.779, 7.648, 18.344], [2.275, 3.782, 16.523], [7.145, 1.106, 16.5], [7.503, 2.196, 18.408], [0.632, 8.364, 13.349], [2.161, 5.147, 19.526], [9.087, 8.769, 16.485], [5.517, 4.134, 14.238], [2.522, 6.367, 15.804]]}, "run_times": ["melt and quench of 2 cells with the learned potential PET-MAD, 64 runs (158 atoms): 3,193 to 6,081 s each on 4 vCPUs (AMD EPYC).", "r²SCAN relaxation, 125 runs (158 atoms): 126 to 1,366 s each on 16 vCPUs (AMD EPYC, Intel Xeon).", "HSE06 single point, 4 runs (158 atoms): 643 to 978 s each on 16 vCPUs (AMD EPYC, Intel Xeon)."]}